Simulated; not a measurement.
{"formula": "Y3AuS6", "space_group": "P-1", "property": "spin–orbit splittings at the band edges", "method": {"name": "r²SCAN with spin–orbit coupling", "program": "dft", "known_error": "In our tests on 11 semiconductors with no atom heavier than tellurium, r²SCAN's split-off energies were typically 5% under the measured ones (in Carrier and Wei, arXiv:cond-mat/0403409), while its gaps are usually too narrow, and its spin splittings have had only one test against measurement (Sakano et al., arXiv:1205.3005)."}, "notes": ["The bands, and so the gap, were made self-consistent with spin–orbit coupling, with no atom moved.", "The crystal has an inversion, which with time reversal keeps every level twofold, so no band's spins are split.", "Coordinates of k are in the reciprocal axes of the conventional cell."], "structure": {"cell": {"a": 4.182, "b": 6.691, "c": 8.486, "alpha": 88.7, "beta": 77.9, "gamma": 84.34}, "sites": [["Y", "1a", 0, 0, 0], ["Y", "2i", 0.3682, 0.5468, 0.2701], ["Au", "1b", 0, 0, 0.5], ["S", "2i", 0.1565, 0.6773, 0.5981], ["S", "2i", 0.172, 0.1694, 0.7052], ["S", "2i", 0.4436, 0.2635, 0.0324]], "relaxed_in": "r²SCAN", "starting_structure": "a calculated one from the Open Quantum Materials Database"}, "values": {"r²SCAN_gap_without_the_coupling_eV": 0.92, "r²SCAN_gap_with_the_coupling_eV": 0.94, "valence_top_at": "Γ", "conduction_bottom_at": "zone-boundary point k = (0, 0.5, 0)", "valence_spin_splitting_meV": 0, "valence_spin_splitting_coefficient_α_eV_Å": 0, "conduction_spin_splitting_meV": 0, "conduction_spin_splitting_coefficient_α_eV_Å": 0}, "ground_state": {"method": "r²SCAN", "program": "dft", "energy_above_hull_meV_per_atom": 66, "magnetic_order": "none"}, "notes_on_the_results": {"notes": ["Without the coupling, neither edge is a threefold level that lies clear of the other bands, so no split-off energy is given.", "The remaining notes are on the crystal's structure and ground state.", "At its size, the gap in r²SCAN is typically 20 to 40% too narrow, by our tests, and can be under half the real one."]}, "run_times": {"this_property": ["r²SCAN+SOC single point with band energies (10 atoms, 72 k-points, with a search for the band edges over many further k-points): 18 s on 16 vCPUs (AMD EPYC)."]}}